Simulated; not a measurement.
{"formula": "ZrGaSn", "space_group": "Cmcm", "property": "Mössbauer parameters", "of": {"nucleus": "119Sn"}, "method": {"name": "r²SCAN", "program": "dft", "known_error": "In our tests its isomer shifts missed 27 measured ones by 0.12 mm/s on average, and its splittings were typically a quarter off, and too large for tin(II)."}, "notes": ["The parameters are for atoms at rest. Velocities are for the γ ray of 23.87 keV. The splitting has the sign of eQVzz, for the excited level's tabulated quadrupole moment Q of −132 mb (Stone, IAEA, INDC(NDS)-0833, 2021).", "The isomer shift is against CaSnO₃ or SnO₂, from the density at the nucleus by a straight line that is fitted to the measured shifts of 27 sites. How well it ranks similar crystals hasn't been tested.", "Spin–orbit coupling is left out, which can move the gradients at and beside Sn. In our tests it moved some heavy elements' by next to nothing, and Bi's in Bi₂Se₃ by over half."], "values": {"sites": {"Sn": {"isomer_shift_mm_per_s": 1.9, "quadrupole_splitting_mm_per_s": 1.12, "Vzz_1e21_V_per_m2": -13.4, "asymmetry": 0.23, "Vzz_axis": "along b"}}}, "structure": {"cell": {"a": 4.113, "b": 14.953, "c": 4.026}, "sites": [["Zr", "4c", 0, 0.0932, 0.25], ["Ga", "4c", 0, 0.4464, 0.25], ["Sn", "4c", 0, 0.7521, 0.25]], "relaxed_in": "r²SCAN", "starting_structure": "a calculated one from the Alexandria database"}, "ground_state": {"method": "r²SCAN", "program": "dft", "energy_above_hull_meV_per_atom": 57, "magnetic_order": "none"}, "notes_on_the_results": {"notes": ["By Löwdin's projections, Sn's valence shell holds 1.31 s and 2.70 p electrons, of which the p orbital along the axis of Vzz holds 1.03 electrons, and the two across it 0.83 each on average. These counts move charge from anions to cations, so they compare only between sites with like neighbours, and to about 0.03 electron. In our tests such counts followed large changes of a gradient, but not always those of about 10%. In a few test crystals an s electron was worth about +3.6 mm/s of shift, and a p electron −0.4."]}, "run_times": {"this_property": ["r²SCAN single point with electric field gradients, 2 runs (6 atoms): 11 s (1,584 k-points) and 16 s (3,234 k-points) on 16 vCPUs (AMD EPYC).", "r²SCAN single point (6 atoms, 792 k-points): 26 s on 4 vCPUs (AMD EPYC).", "Together these used 8.9 vCPU-minutes."]}}